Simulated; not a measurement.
{"formula": "TmCoGa5", "space_group": "P4/mmm", "property": "pair of antisites", "of": {"defect": "Co and Ga on each other's sites", "charge": 0}, "method": {"name": "r²SCAN supercell, relaxed in a fixed cell", "program": "our DFT code", "known_error": "It wasn't checked against measurement; in our tests larger cells changed it by up to 0.52 eV, and may change it by more where the two atoms aren't neighbours or leave their sites."}, "notes": ["Two nearby atoms of unlike elements, from among Co, Ga and Tm, were exchanged in a supercell of 56 atoms that repeats every 10.7 Å, and all atoms were relaxed in the fixed cell.", "An element's sites are numbered in the order in which the structure lists them.", "The remaining notes are on the crystal's structure and ground state.", "Tm is calculated as trivalent, with its 4f electrons held in the core, so their moment and levels are left out. Its PAW file is pslibrary's, regenerated with an added f projector that was set by agreement with VASP."], "values": {"energy_to_exchange_two_nearby_atoms_eV": 2.36}, "structure": {"cell": {"a": 4.158, "c": 6.7}, "sites": [["Tm", "1a", 0, 0, 0], ["Co", "1b", 0, 0, 0.5], ["Ga", "1c", 0.5, 0.5, 0], ["Ga", "4i", 0, 0.5, 0.3096]], "relaxed_in": "r²SCAN", "starting_structure": "a calculated one from the Materials Project"}, "ground_state": {"method": "r²SCAN", "program": "our DFT code", "energy_above_hull_meV_per_atom": 0, "magnetic_order_without_4f_moments": "none"}, "notes_on_the_results": {"notes": ["The cheapest pair is Co–Ga1 (4.46 Å), whose exchange takes 2.36 eV.", "The mean distance to the atoms that were nearest to each site goes from 2.44 to 2.58 Å with Ga on Co's site (8 Ga) and from 2.94 to 2.85 Å with Co on Ga1's site (4 Tm and 8 Ga, which end at 2.69 to 2.98 Å).", "The exchanged atoms' moments: Co +1.6 μB, against +0.0 on its own site. Each is counted in a sphere whose size follows the atom's shortest bond, so part of a change can come from that. It has a moment of 1.06 μB.", "A learned potential (PET-OMat) gave DFT its first guesses, and found no other low minimum by pushing the atoms around this pair, leaving aside any in which it goes back. Also relaxed: Co–Ga2 (2.44 Å), 0.05 eV higher; Ga2–Tm (2.94 Å), 1.33 eV higher. Part of that comparison is only on the relaxation's coarser k-points. Further pairs were relaxed only with that potential, which puts Ga1–Tm (2.94 Å) and Co–Tm (3.35 Å) higher, though it can misrank them."]}, "run_times": {"this_property": ["The learned potential PET-OMat, relaxations of a supercell with an antisite pair (56 atoms, 5 defect positions): 50 s on 16 vCPUs (AMD EPYC).", "Our DFT code, r²SCAN relaxation in a fixed cell, 6 runs (56 atoms, 16 k-points): from 60 s (4 steps) to 2.8 min (spin-polarised, 5 steps) on 16 vCPUs (Intel Xeon), summing to 11 min.", "Our DFT code, r²SCAN single point, 6 runs (56 atoms, spin-polarised): from 73 s (16 k-points) to 25 min (192 k-points) on 16 vCPUs, summing to 50 min.", "Our DFT code, r²SCAN single point, 2 runs (7 atoms): 9 s (128 k-points) and 32 s (1,536 k-points) on 4 vCPUs (Intel Xeon).", "Together these used 16 vCPU-hours.", "Its runs, timed or not, include those on the perfect crystal."]}}